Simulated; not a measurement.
{"material": "amorphous Ga₂O₃", "defect": "interstitial Li", "method": "These results are calculated by density functional theory, in the hybrid HSE06 unless a key names another functional. The film is modelled by 6 periodic cells, with no surface, which were chosen from 8 for a low energy and a wide gap. First the learned potential PET-MAD-S 1.6 quenched them from the melt at about 50 K/ps, with springs to keep hot anions from pairing. r²SCAN then aged each by keeping whichever of over 100 local disturbances lowered it, and r²SCAN+rVV10 relaxed it to zero stress. Plain r²SCAN then relaxed its atoms once more. Each site is a random hollow of a cell. The film only relaxes about the defect, and isn't melted or annealed with it, so an impurity that was there during growth may be bonded otherwise. The search can move the defect by a bond or more, and to another place at each charge. Our plane-wave PAW DFT code relaxed each charge at fixed volume and spin, first in r²SCAN (500 eV) from distorted starts and from the neighbouring charges' structures, and then in HSE06 (450 eV) from the best of those, at the k-point (¼, ¼, ¼), with Γ too for the band edges. Spin–orbit coupling and zero-point motion are left out. Charged cells have Kumagai and Oba's correction, and vertical levels that of Gake et al., both in our own code, with the film's dielectric constants from perturbation theory in r²SCAN, at Γ in one to three of its cells.", "known_error": "In our tests, mostly on vacancies, H and main-group guests in oxides and nitrides, a site's thermodynamic level in HSE06 moved by 0.05 eV in VASP at the same structures (root mean square), by 0.2 in a cell four times as large, and by 0.2 with 60% more starts, which moved a mean of six sites by 0.1. Most hardly moved, and a few by 1 eV or more. Those starts moved HSE06's vertical levels by 0.4 eV, and formation energies in both HSE06 and r²SCAN by 0.2, apart from two sites in Si₃N₄. Where we compared them, HSE06's gaps of such cells lay from about 1.5 eV under measured ones (SiO₂ and AlN) to about 1 over (Nb₂O₅), so whether a level near an edge is in a real film's gap isn't settled.", "check_against_measurements": "In HSE06, eleven vertical levels in amorphous oxides were 0.9 eV from measured absorption, photoemission and detrapping energies (root mean square), which misses our bar of 0.6, though an absorption also has the attraction that these leave out. The error in a change was 1.2 eV, against 2.1 for predicting none. HSE06's thermodynamic levels in two silicate glasses failed against redox potentials in melts: under 80% of pairs were in order, and changes were worse than predicting none. A melt compensates each charge and these cells don't, and the errors follow the defect's charge, by about 1 eV for each unit.", "definitions": "A level is the Fermi level at which two relaxed charges are equal in energy, whatever barrier lies between them. A vertical level keeps the atoms of its first charge, and has no attraction between electron and hole. Each method's edges are its own highest filled and lowest empty levels of the same cell with nothing added. They can be tail states, and they and the film's own traps can lie on the miscoordinated atoms that a fast quench leaves. U is the level at which a charge gains an electron less that at which it loses one. It is given only at sites where every carrier is on or beside the defect, and the spin on the Li changes in both steps with no bond between anions made or broken, so its mean needn't be the difference of the mean levels. A carrier counts as spread if under about half of it lies in a sphere of 15 atoms' volume. So small a cell can't hold a shallow, hydrogen-like state. A state with no unpaired electron is spin-restricted. Each method has its own state of each charge, which is the lowest that it found, except that one with a spread carrier has to be 0.7 eV lower to count, and one with a carrier trapped elsewhere 0.5 eV. Charges that weren't tried can be lower, as the film itself can trap further carriers. A bond is any contact within 0.45 Å of the covalent radii's sum that no third atom bridges at over 80°. Formation energies have the Fermi level at the method's own valence edge, and exchange atoms with bcc Li. They leave out what the glass itself gained, where undoing the defect shows a gain. If the Li held all the change, its formal valence would be the charge. An atom's spin or share is that in its Voronoi cell.", "charges_tried": ["+1", "0"], "site": "2 of 6", "place_angstrom": [9.42, 9.58, 5.23], "the_host_cells_atoms_by_number_of_bonds_in_r2scan": {"Ga": {"4": 19, "5": 19, "6": 4}, "O": {"2": 2, "3": 53, "4": 8}}, "structure_before_relaxing_made_from_the_r2scan_host": {"lattice_angstrom": [[10.772, 0.074, 0.26], [0.074, 10.744, 0.221], [0.26, 0.223, 10.659]], "positions_angstrom": {"Ga1": [8.66, 9.15, 8.93], "Ga2": [5.09, 0.14, 0.2], "Ga3": [2.61, 4.61, 4.23], "Ga4": [6.27, 3.37, 10.54], "Ga5": [1.39, 2.46, 10.1], "Ga6": [2.58, 6.67, 6.36], "Ga7": [7.23, 2.0, 4.93], "Ga8": [5.84, 1.56, 8.2], "Ga9": [10.03, 5.46, 1.34], "Ga10": [8.7, 2.37, 1.81], "Ga11": [0.92, 3.1, 2.36], "Ga12": [4.63, 1.23, 5.63], "Ga13": [4.9, 5.85, 9.79], "Ga14": [5.24, 5.26, 2.27], "Ga15": [0.95, 8.96, 5.02], "Ga16": [7.4, 4.46, 7.57], "Ga17": [3.65, 9.39, 5.98], "Ga18": [5.76, 6.94, 7.0], "Ga19": [5.61, 9.08, 8.8], "Ga20": [10.11, 10.98, 7.26], "Ga21": [9.74, 5.95, 9.29], "Ga22": [10.93, 10.79, 10.36], "Ga23": [0.41, 8.39, 1.91], "Ga24": [4.31, 2.28, 2.69], "Ga25": [1.49, 1.57, 4.85], "Ga26": [3.27, 7.55, 3.47], "Ga27": [2.95, 7.79, 0.25], "Ga28": [2.09, 5.26, 9.38], "Ga29": [6.81, 7.63, 3.38], "Ga30": [5.12, 10.07, 3.13], "Ga31": [4.14, 4.08, 7.22], "Ga32": [7.16, 9.95, 5.97], "Ga33": [2.99, 10.2, 9.19], "Ga34": [10.86, 6.23, 4.3], "Ga35": [8.72, 1.88, 9.46], "Ga36": [8.7, 7.21, 5.88], "Ga37": [10.79, 3.38, 7.6], "Ga38": [7.86, 4.56, 4.27], "Ga39": [0.92, 8.17, 8.23], "Ga40": [8.25, 9.91, 1.34], "Ga41": [9.87, 0.3, 3.76], "Ga42": [7.17, 7.0, 0.48], "O43": [4.91, 7.31, 8.68], "O44": [9.12, 5.75, 4.71], "O45": [6.49, 4.9, 9.56], "O46": [9.9, 7.72, 8.8], "O47": [0.0, 9.32, 3.41], "O48": [5.4, 2.18, 4.23], "O49": [10.19, 9.26, 0.9], "O50": [7.25, 8.33, 9.73], "O51": [1.88, 8.6, 6.65], "O52": [7.67, 6.41, 7.15], "O53": [7.63, 8.35, 4.84], "O54": [10.49, 6.78, 2.52], "O55": [9.76, 1.83, 7.86], "O56": [1.87, 6.68, 4.57], "O57": [4.22, 7.48, 5.95], "O58": [7.63, 2.39, 0.34], "O59": [6.4, 0.94, 6.41], "O60": [3.78, 5.7, 3.22], "O61": [2.92, 0.62, 5.48], "O62": [0.81, 2.96, 5.79], "O63": [2.79, 2.83, 3.59], "O64": [4.08, 10.0, 7.77], "O65": [4.41, 2.29, 7.21], "O66": [3.24, 6.23, 10.67], "O67": [2.99, 4.82, 6.01], "O68": [8.68, 9.83, 7.24], "O69": [0.93, 4.59, 3.46], "O70": [6.25, 10.74, 9.34], "O71": [5.49, 6.38, 0.83], "O72": [2.75, 9.14, 4.31], "O73": [7.65, 3.6, 5.84], "O74": [6.44, 10.37, 1.71], "O75": [6.34, 8.75, 7.12], "O76": [7.81, 8.09, 1.88], "O77": [0.24, 10.02, 8.37], "O78": [5.3, 10.18, 4.97], "O79": [8.8, 10.69, 10.13], "O80": [8.27, 0.46, 4.75], "O81": [1.9, 0.68, 9.81], "O82": [10.39, 1.86, 10.51], "O83": [0.31, 10.75, 5.48], "O84": [5.05, 8.21, 3.03], "O85": [5.1, 2.04, 10.06], "O86": [1.62, 6.39, 7.92], "O87": [5.66, 5.04, 6.9], "O88": [9.98, 3.72, 1.88], "O89": [4.32, 9.54, 10.5], "O90": [10.46, 7.62, 5.7], "O91": [0.43, 1.56, 3.26], "O92": [6.69, 5.75, 3.37], "O93": [9.4, 4.57, 8.15], "O94": [3.77, 4.57, 8.93], "O95": [4.09, 0.6, 1.95], "O96": [7.28, 2.7, 8.48], "O97": [0.46, 5.71, 10.17], "O98": [2.0, 8.68, 9.66], "O99": [8.96, 0.56, 2.13], "O100": [8.76, 5.98, 10.94], "O101": [7.85, 2.97, 3.35], "O102": [5.19, 3.55, 1.62], "O103": [2.24, 8.05, 1.91], "O104": [1.3, 3.58, 8.66], "O105": [1.89, 3.05, 0.83], "Li106": [9.42, 9.58, 5.23]}}, "gap_in_hse06_ev": 3.72, "gap_in_r2scan_ev": 2.51, "levels": [{"charges": "+1/0", "above_valence_edge_in_hse06_ev": null, "below_conduction_edge_in_hse06_ev": null, "notes_on_hse06": ["Here there is no value, as a carrier is spread over the cell at charge 0."]}], "states_in_hse06": [{"charge": "+1", "unpaired_electrons": 0, "lowest_of_the_charges_tried_at_fermi_levels": "throughout the gap", "formation_energy_in_r2scan_ev": -3.62, "correction_included_in_hse06_ev": 0.23, "bonds_of_the_added_Li": "O at 1.95, O at 1.97, O at 2.03, O at 2.04 Å", "unpaired_electrons_tried_in_either_method": [0], "starts": {"HSE06": 1, "r²SCAN": 6}, "largest_force_ev_per_angstrom": 0.021, "relaxed_positions_of_atoms_that_moved_over_0.15_angstrom": {"Li106": [9.18, 8.13, 3.51]}}, {"charge": "0", "unpaired_electrons": 1, "carriers": "some spread over the cell", "bonds_of_the_added_Li": "O at 1.95, O at 1.97, O at 2.03, O at 2.03 Å", "atoms_with_most_spin": [{"atom": "Ga29", "spin": 0.03, "from_the_added_atom_angstrom": 2.6, "bonds": "O at 1.84, O at 1.85, O at 1.87, O at 1.92 Å"}], "unpaired_electrons_tried_in_either_method": [1], "starts": {"HSE06": 2, "r²SCAN": 14}, "largest_force_ev_per_angstrom": 0.011, "relaxed_positions_of_atoms_that_moved_over_0.15_angstrom": {"Ga29": [6.66, 7.61, 3.44], "Li106": [9.17, 8.14, 3.52]}}]}